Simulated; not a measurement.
{"formula": "La2ZnSi3", "space_group": "P-6m2", "property": "plasma frequency and Fermi velocity", "method": {"name": "r²SCAN", "program": "The DFT code and BoltzTraP2 26.3.1", "known_error": "In our tests on 28 metals, its plasma frequencies missed the measured ones by 13% in the median and were mostly too high, most of all in the magnets Fe and FeSn, at 1.7 and 2.6 times the measured."}, "notes": ["BoltzTraP2 interpolated the bands from 768 irreducible k-points. The sums over the Fermi surface are at 300 K, without spin–orbit coupling. The plasma frequency is Drude's, unscreened. All electrons are taken to have one mean free path λ, which isn't calculated. Correlations that make electrons heavier are left out."], "structure": {"cell": {"a": 4.173, "c": 8.735}, "sites": [["La", "2g", 0, 0, 0.2566], ["Zn", "1c", "1/3", "2/3", 0], ["Si", "1d", "1/3", "2/3", 0.5], ["Si", "1e", "2/3", "1/3", 0], ["Si", "1f", "2/3", "1/3", 0.5]], "relaxed_in": "r²SCAN", "starting_structure": "a calculated one, made by putting other elements into a structure from the Materials Project or the Crystallography Open Database and relaxing it with the learned potential PET-OMat"}, "values": {"plasma_frequency_eV": 2.88, "rms_fermi_velocity_1e5_m_per_s": 5.99, "resistivity_times_mean_free_path_1e-16_ohm_m2": 38.3, "lowest_plasma_frequency_eV": 1.77, "highest_plasma_frequency_eV": 3.3, "resistivity_times_mean_free_path_along_best_axis_1e-16_ohm_m2": 30.2, "resistivity_times_mean_free_path_along_worst_axis_1e-16_ohm_m2": 81.9}, "ground_state": {"method": "r²SCAN", "program": "dft", "energy_above_hull_meV_per_atom": 7, "magnetic_order": "none"}, "notes_on_the_results": {"notes": ["The plasma frequency is 3.30 eV in the ab plane and 1.77 along c, with a root mean square of 2.88. On their own k-mesh, these sums have 0.19 states per eV and atom at the Fermi level.", "The resistivity times λ is 30.2 × 10⁻¹⁶ Ω m² in the ab plane and 81.9 along c, with a harmonic mean of 38.3.", "The remaining notes are on the crystal's structure and ground state.", "The crystal lies 7 meV per atom above another structure of this formula, one from Alexandria in space group Fmmm."]}, "run_times": {"this_property": ["r²SCAN single point with band energies, 2 runs (6 atoms, 500 k-points): 18 s (bands at 64 k-points) and 25 s (bands at 150 k-points) on 4 vCPUs (AMD EPYC).", "r²SCAN single point with band energies, 5 runs (6 atoms, 500 k-points): from 10 s (bands at 312 k-points) to 16 s (bands at 768 k-points) on 16 vCPUs (AMD EPYC), summing to 66 s.", "BoltzTraP2, band interpolation and Boltzmann transport, 4 runs (6 atoms): from 5 s (5 bands, 64 irreducible k-points) to 10 s (6 bands, 768 irreducible k-points) on 4 vCPUs (AMD EPYC), summing to 27 s.", "Together these used 22 vCPU-minutes."]}}